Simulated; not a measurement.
{"material": "amorphous SiO₂/largely crystalline HfO₂ with an oxide layer of 50% Ce and 50% W", "family": "dipole layers between amorphous silica and largely crystalline hafnia", "design": {"dopant": "Ce", "codopant": "W", "share": 50}, "added_cations_1e14_per_cm2": {"Ce": 3.63, "W": 3.63}, "method": "Learned potentials made this structure. NEP89 quenched the two films, and PET-MAD relaxed them, and then, with every mass set to 25 u, melted the middle of the stack at 5000 K, held it at 3200 K for 4.5 ps, cooled it to 1400 K in 9 ps and then to 100 K, and relaxed it. r²SCAN at 500 eV (PAW, Γ point, dipole correction) then relaxed it for up to 12 steps, towards 0.12 eV/Å. Atoms tagged 0 stayed where the potentials put them, and those tagged 2 moved as one body. The undoped stacks' and crystalline oxides' values were calculated beforehand in the DFT code, with the same PAW files. A threshold shift is the vacuum step of a blank, which is the same stack with a layer of HfO₂, less this stack's.", "check_against_measurements": "This method missed its check: for six elements, differences between mean shifts were 0.32 V off, where 0.25 was allowed and predicting no change gives 0.44. That supports a large change's direction, and not its size. The other quantities are unchecked. No measured shift was compared for Ce. No measured shift was compared for W.", "limits": "There is no silicon channel, gate metal or fixed charge, and the layer was put at the interface by hand. The potentials have no explicit long-range electrostatics. PET-MAD's energies favour large dipoles more than r²SCAN's do, so it probably exaggerates differences between layers. The slab's free faces can set its gap. The melt's height is fixed by an assumed volume for each oxide, which the added thickness mostly repeats.", "note": "This is one small glass. Its step scatters from glass to glass by 0.6 to 1.2 V, depending on the layer, so only the mean of many is a prediction. A state's shares are as the DFT code divides it among the atoms, and another division would give other shares.", "zero_of_the_shifts": "The blank only adds HfO₂ to HfO₂, which should shift nothing, yet its vacuum step lies 0.26 ± 0.05 V from that of the stack with no layer, for an unknown cause. So the zero of these shifts is unsure by about that much, and those from the blank were mostly more negative than the measured ones.", "threshold_shift_of_all_cells_V": {"mean": -0.465, "standard_error": 0.059, "cells": 124, "mean_from_the_stack_with_no_layer": -0.196}, "r2SCAN": {"vacuum_step_hafnia_less_silica_eV": -0.844, "slab_gap_eV": 1.19, "highest_filled_state_shares": {"O": 0.71, "Si": 0.01, "Hf": 0.0, "W": 0.01, "Ce": 0.27}, "lowest_empty_state_shares": {"O": 0.04, "Si": 0.0, "Hf": 0.0, "W": 0.0, "Ce": 0.96}, "threshold_shift_V": -0.163, "largest_force_left_eV_per_angstrom": 0.097, "dopants": {"Ce": {"effective_coordination_number": 4.32, "oxygen_bond_angstrom": 2.184, "share_of_its_oxygens_on_Si": 0.33, "share_of_its_oxygens_on_Hf": 0.56}, "W": {"effective_coordination_number": 4.61, "oxygen_bond_angstrom": 1.835, "share_of_its_oxygens_on_Si": 0.0, "share_of_its_oxygens_on_Hf": 0.74}}, "Si_O_Si_bridges": 45, "oxygens_on_one_Si": 6, "O_O_bonds": 0}, "structure_from_the_learned_potentials": {"cell_angstrom": [10.5, 10.5, 30.0], "elements": "O Si O Si O O O O O O Si O Si O O O O Si O Si O O O Si O O Si O O O O Si Si Si O O Si O Si O O O O O O O Si Si Si O Si O Si Si O Si O O O O Si O Si Si O O O O O O Si O O Hf O O Hf Hf Hf Hf O Hf O O Hf O Hf Hf Hf Hf O Hf O O O Hf O O Hf Hf O O O O O O O O O O O Hf Hf O O O O O Hf O Hf Hf O Hf Hf O O O Hf O O O O O O O Hf O O O O O O O O O O O O O W Ce O Ce Ce O O Ce O O W O W O O O O W O O O O", "tags": "0111001110100100101001000110011000001110001100011101000001111011111110112112122221121222211112211221122221221212112122212112111222211211111212111111111111111111111111111111", "positions_angstrom": [[3.092, 1.121, 7.518], [10.418, 7.915, 11.726], [5.133, 6.102, 9.909], [7.43, 8.873, 11.136], [2.183, 6.984, 5.727], [3.866, 6.94, 7.767], [1.856, 2.454, 9.287], [0.057, 7.074, 10.353], [2.021, 10.364, 9.66], [9.058, 6.115, 8.436], [2.095, 10.068, 11.287], [5.565, 9.463, 7.36], [1.804, 0.98, 8.484], [8.454, 2.957, 19.464], [3.583, 2.873, 5.704], [0.832, 9.074, 6.365], [9.486, 2.438, 10.282], [8.568, 6.41, 6.926], [4.243, 7.687, 17.108], [7.041, 9.083, 7.921], [3.903, 4.361, 8.001], [0.39, 4.61, 9.121], [1.005, 6.893, 8.039], [4.42, 4.039, 6.487], [9.868, 6.897, 6.036], [6.413, 7.707, 11.567], [6.394, 1.248, 11.303], [9.535, 0.22, 5.357], [8.294, 2.97, 7.987], [0.987, 3.755, 11.45], [3.247, 9.055, 11.83], [8.001, 0.454, 5.89], [0.483, 0.132, 6.092], [3.167, 1.306, 5.913], [6.786, 10.088, 5.152], [8.024, 4.979, 6.303], [3.83, 8.216, 13.125], [6.278, 5.141, 12.17], [7.373, 4.024, 11.766], [7.524, 7.674, 7.168], [7.779, 2.079, 5.711], [0.487, 0.898, 7.539], [7.275, 8.962, 9.512], [8.924, 4.142, 12.233], [7.997, 10.326, 7.419], [5.934, 3.531, 6.693], [3.774, 6.914, 6.123], [8.088, 2.7, 9.521], [3.749, 1.767, 12.46], [8.857, 8.428, 11.747], [7.532, 3.424, 6.635], [4.201, 6.745, 12.375], [3.947, 5.738, 8.874], [5.308, 9.598, 5.763], [4.627, 8.132, 5.411], [0.841, 7.464, 6.515], [4.285, 0.281, 5.345], [7.043, 1.492, 9.834], [6.967, 10.307, 11.792], [0.528, 6.88, 12.799], [10.016, 2.996, 11.732], [4.343, 5.45, 5.659], [0.015, 6.17, 9.06], [5.504, 6.404, 11.467], [7.382, 4.025, 10.15], [2.828, 7.62, 14.262], [3.609, 3.377, 12.693], [2.746, 5.153, 9.946], [10.051, 1.76, 12.715], [1.712, 0.873, 5.28], [1.617, 3.925, 9.902], [4.782, 1.316, 11.255], [3.678, 3.117, 22.841], [7.533, 6.544, 20.199], [3.992, 0.138, 16.467], [8.879, 8.363, 24.796], [7.638, 5.764, 16.412], [10.175, 3.112, 24.424], [2.264, 8.364, 23.323], [4.927, 3.112, 24.425], [6.399, 10.112, 23.034], [5.722, 8.39, 18.124], [3.216, 5.182, 17.528], [8.928, 6.612, 22.838], [8.59, 10.128, 20.368], [8.878, 1.365, 24.796], [10.175, 6.612, 24.424], [10.177, 10.111, 24.425], [7.512, 1.362, 23.32], [2.791, 6.788, 16.135], [9.69, 2.46, 15.83], [3.119, 3.051, 20.745], [2.341, 1.302, 21.265], [8.927, 10.111, 22.838], [3.63, 8.365, 24.799], [6.5, 2.907, 20.333], [6.048, 2.671, 18.39], [3.629, 4.869, 24.8], [2.263, 4.866, 23.324], [3.541, 6.706, 20.647], [6.461, 9.388, 16.548], [0.82, 4.863, 24.846], [3.629, 1.366, 24.798], [8.879, 4.864, 24.797], [1.15, 6.614, 23.035], [1.271, 8.092, 16.899], [8.929, 3.113, 22.837], [6.072, 8.362, 24.844], [9.06, 7.398, 16.451], [6.401, 3.112, 23.035], [0.943, 3.51, 14.425], [4.927, 10.112, 24.425], [5.489, 10.445, 15.19], [10.187, 0.744, 20.558], [6.071, 1.362, 24.847], [2.058, 6.631, 19.329], [1.15, 3.113, 23.037], [1.15, 10.114, 23.036], [7.514, 4.862, 23.32], [9.736, 8.907, 18.888], [2.262, 1.364, 23.324], [0.654, 5.28, 19.31], [1.755, 10.178, 14.482], [7.512, 8.363, 23.321], [3.787, 10.352, 20.69], [3.652, 5.193, 14.846], [7.634, 1.369, 21.234], [3.678, 10.114, 22.84], [4.926, 6.612, 24.424], [6.399, 6.612, 23.033], [3.679, 6.615, 22.84], [7.17, 4.746, 21.124], [7.744, 8.356, 21.06], [0.821, 8.363, 24.848], [9.161, 5.268, 14.951], [7.874, 0.318, 18.67], [9.713, 2.562, 20.882], [4.71, 4.275, 19.838], [5.803, 5.041, 17.222], [0.821, 1.362, 24.848], [2.577, 4.951, 21.265], [6.071, 4.861, 24.846], [9.429, 5.995, 19.783], [2.888, 8.515, 21.162], [7.243, 6.972, 18.214], [6.822, 2.542, 12.278], [5.015, 9.025, 13.834], [0.478, 4.543, 17.479], [1.482, 1.425, 16.732], [4.82, 1.76, 20.771], [4.527, 4.055, 17.945], [0.509, 1.004, 14.517], [5.372, 6.984, 19.942], [1.997, 5.328, 13.377], [5.176, 3.606, 14.534], [4.462, 1.336, 13.863], [2.346, 1.006, 12.059], [7.925, 1.895, 17.296], [0.834, 3.491, 20.209], [9.746, 10.154, 16.264], [10.337, 4.238, 15.772], [6.596, 4.993, 14.858], [10.089, 8.66, 17.153], [5.206, 9.686, 19.521], [0.697, 9.358, 11.679], [4.123, 2.774, 16.576], [2.76, 0.162, 18.874], [3.013, 1.265, 17.491], [3.064, 2.744, 18.72], [6.567, 1.658, 15.544], [8.46, 4.2, 17.099], [1.158, 5.736, 15.397]]}, "structure_after_r2SCAN": {"cell_angstrom": [10.5, 10.5, 30.0], "elements": "O Si O Si O O O O O O Si O Si O O O O Si O Si O O O Si O O Si O O O O Si Si Si O O Si O Si O O O O O O O Si Si Si O Si O Si Si O Si O O O O Si O Si Si O O O O O O Si O O Hf O O Hf Hf Hf Hf O Hf O O Hf O Hf Hf Hf Hf O Hf O O O Hf O O Hf Hf O O O O O O O O O O O Hf Hf O O O O O Hf O Hf Hf O Hf Hf O O O Hf O O O O O O O Hf O O O O O O O O O O O O O W Ce O Ce Ce O O Ce O O W O W O O O O W O O O O", "tags": "0111001110100100101001000110011000001110001100011101000001111011111110112112122221121222211112211221122221221212112122212112111222211211111212111111111111111111111111111111", "positions_angstrom": [[3.092, 1.121, 7.518], [10.323, 7.907, 11.704], [5.11, 6.117, 9.916], [7.343, 8.886, 11.133], [2.183, 6.984, 5.727], [3.866, 6.94, 7.767], [1.854, 2.44, 9.3], [0.041, 7.007, 10.378], [2.001, 10.337, 9.633], [9.058, 6.115, 8.436], [1.994, 10.033, 11.263], [5.565, 9.463, 7.36], [1.804, 0.98, 8.484], [8.14, 2.884, 19.384], [3.583, 2.873, 5.704], [0.832, 9.074, 6.365], [9.441, 2.452, 10.232], [8.568, 6.41, 6.926], [4.002, 7.643, 17.155], [7.041, 9.083, 7.921], [3.903, 4.361, 8.001], [0.4, 4.594, 9.075], [1.005, 6.893, 8.039], [4.42, 4.039, 6.487], [9.868, 6.897, 6.036], [6.276, 7.775, 11.572], [6.326, 1.263, 11.28], [9.535, 0.22, 5.357], [8.294, 2.97, 7.987], [0.922, 3.759, 11.432], [3.09, 8.979, 11.844], [8.001, 0.454, 5.89], [0.483, 0.132, 6.092], [3.167, 1.306, 5.913], [6.786, 10.088, 5.152], [8.024, 4.979, 6.303], [3.683, 8.152, 13.139], [6.254, 5.189, 12.143], [7.31, 4.043, 11.744], [7.524, 7.674, 7.168], [7.779, 2.079, 5.711], [0.487, 0.898, 7.539], [7.233, 8.969, 9.51], [8.869, 4.14, 12.195], [7.997, 10.326, 7.419], [5.934, 3.531, 6.693], [3.774, 6.914, 6.123], [8.029, 2.704, 9.509], [3.661, 1.714, 12.42], [8.753, 8.377, 11.72], [7.532, 3.424, 6.635], [4.107, 6.704, 12.385], [3.947, 5.738, 8.874], [5.308, 9.598, 5.763], [4.627, 8.132, 5.411], [0.841, 7.464, 6.515], [4.285, 0.281, 5.345], [6.972, 1.507, 9.809], [6.928, 10.336, 11.785], [0.398, 6.934, 12.842], [9.953, 2.987, 11.687], [4.343, 5.45, 5.659], [0.017, 6.153, 9.053], [5.429, 6.43, 11.483], [7.321, 4.031, 10.127], [2.7, 7.563, 14.298], [3.519, 3.319, 12.664], [2.738, 5.134, 9.934], [9.958, 1.731, 12.629], [1.712, 0.873, 5.28], [1.601, 3.916, 9.899], [4.715, 1.286, 11.224], [3.325, 3.03, 22.741], [7.312, 6.448, 20.154], [3.749, 0.064, 16.378], [8.526, 8.277, 24.696], [7.402, 5.759, 16.346], [9.822, 3.026, 24.324], [1.911, 8.278, 23.223], [4.574, 3.026, 24.325], [6.046, 10.026, 22.933], [5.508, 8.325, 18.134], [2.996, 5.117, 17.43], [8.575, 6.525, 22.738], [8.279, 10.048, 20.303], [8.525, 1.279, 24.695], [9.822, 6.525, 24.323], [9.824, 10.025, 24.324], [7.159, 1.276, 23.22], [2.513, 6.821, 16.193], [9.426, 2.458, 15.821], [2.759, 2.959, 20.649], [2.016, 1.209, 21.167], [8.574, 10.025, 22.738], [3.276, 8.279, 24.699], [6.164, 2.822, 20.284], [5.744, 2.599, 18.344], [3.276, 4.783, 24.7], [1.91, 4.779, 23.224], [3.283, 6.624, 20.535], [6.23, 9.262, 16.508], [0.466, 4.776, 24.746], [3.276, 1.279, 24.698], [8.526, 4.778, 24.696], [0.797, 6.528, 22.935], [1.006, 8.146, 16.853], [8.576, 3.026, 22.737], [5.719, 8.275, 24.744], [8.787, 7.404, 16.378], [6.048, 3.026, 22.935], [0.717, 3.501, 14.456], [4.574, 10.025, 24.325], [5.311, 10.373, 15.18], [9.868, 0.678, 20.503], [5.718, 1.276, 24.746], [1.862, 6.588, 19.152], [0.797, 3.026, 22.936], [0.797, 10.028, 22.936], [7.16, 4.776, 23.22], [9.43, 8.843, 18.844], [1.909, 1.278, 23.224], [0.47, 5.216, 19.357], [1.526, 10.154, 14.394], [7.159, 8.277, 23.221], [3.47, 10.259, 20.605], [3.414, 5.119, 14.82], [7.303, 1.288, 21.144], [3.325, 10.027, 22.74], [4.573, 6.525, 24.324], [6.046, 6.526, 22.933], [3.326, 6.529, 22.74], [6.866, 4.657, 21.046], [7.438, 8.279, 20.982], [0.468, 8.276, 24.748], [8.952, 5.254, 14.923], [7.546, 0.228, 18.619], [9.403, 2.491, 20.801], [4.372, 4.243, 19.778], [5.579, 4.927, 17.134], [0.468, 1.276, 24.748], [2.132, 4.904, 21.105], [5.718, 4.775, 24.746], [9.232, 5.899, 19.828], [2.598, 8.413, 21.056], [7.024, 6.875, 18.181], [6.732, 2.567, 12.247], [4.883, 8.96, 13.82], [0.269, 4.496, 17.507], [1.215, 1.358, 16.681], [4.486, 1.688, 20.694], [4.276, 3.976, 17.88], [0.245, 0.948, 14.492], [5.137, 6.916, 19.899], [1.786, 5.295, 13.432], [4.96, 3.565, 14.518], [4.358, 1.272, 13.822], [2.267, 0.972, 12.006], [7.71, 1.88, 17.281], [0.548, 3.32, 20.088], [9.447, 10.171, 16.254], [10.096, 4.225, 15.807], [6.378, 4.979, 14.778], [9.801, 8.658, 17.105], [4.948, 9.636, 19.495], [0.562, 9.36, 11.58], [3.862, 2.698, 16.494], [2.481, 0.073, 18.781], [2.761, 1.178, 17.406], [2.828, 2.651, 18.632], [6.388, 1.586, 15.559], [8.269, 4.241, 17.076], [0.919, 5.742, 15.419]]}, "run_times": ["melt and quench of 2 cells with the learned potential PET-MAD, 64 runs (172 atoms): 3,196 to 5,453 s each on 4 vCPUs (AMD EPYC).", "r²SCAN relaxation, 128 runs (172 atoms): 432 to 8,788 s each on 16 vCPUs (AMD EPYC, Intel Xeon).", "HSE06 single point, 4 runs (172 atoms): 599 to 1,943 s each on 16 vCPUs (AMD EPYC, Intel Xeon)."]}